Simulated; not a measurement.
{"formula": "Cs2Li3GaO4", "space_group": "Ibam", "property": "lattice thermal conductivity", "of": {"temperature_K": 300}, "method": {"name": "the phonons' Boltzmann equation with three-phonon, four-phonon and isotope scattering, and wave-like tunnelling between branches, on forces from r²SCAN", "program": "The DFT code, phono3py 4.13 and FourPhonon 1.3, with our own scripts for the force constants", "known_error": "In our test of r²SCAN near 300 K on 44 crystals that are bonded in three dimensions, it lay typically 13% above single crystals' measured values and 50% above polycrystals', and one in ten was off by a factor of 2."}, "notes": ["The crystal is taken as perfectly ordered, and any mixing of its elements on one kind of site, as in a solid solution, would usually lower the conductivity, and greatly if their masses differ widely.", "The conductivity is a mean over directions, for the perfect lattice as it is at 0 K, whether or not that survives to this temperature.", "The force constants were fitted to the forces in 70 randomly displaced supercells, with Born charges found by perturbation theory with r²SCAN.", "The strongest bonds set the cubic forces' share, which says little of a loosely held atom.", "The carriers' medians are weighted by the heat that each mode carries, and that of the free path needn't be the product of the other two. These medians follow whichever modes still carry the heat, so more scattering can raise them.", "The carriers' speed along a direction is only its part that way, and the figures that name no direction are of the mean.", "Branches are counted from the lowest at each wavevector.", "The phonons' mesh has 270 wavevectors, and a listed mode's share of the heat is that of all its equivalent wavevectors together. The modes nearest Γ also stand for the longer waves that the mesh misses, so their shares, and those of the lowest frequencies, depend on the mesh.", "Tunnelling between branches is in the conductivity, and is left out of the shares of the heat and of the medians.", "Wavevectors q are in the reciprocal axes of the conventional cell.", "The remaining notes are on the crystal's structure and ground state.", "The gap in r²SCAN is typically 20 to 30% too narrow, by our tests."], "values": {"conductivity_W_per_m_K": 3.2, "conductivity_by_axis_W_per_m_K": {"a": 4.6, "b": 4.0, "c": 0.85}, "isotopically_pure_conductivity_W_per_m_K": 3.2, "conductivity_in_100_nm_grains_W_per_m_K": 2.8, "conductivity_by_axis_within_one_100_nm_grain_W_per_m_K": {"a": 4.2, "b": 3.6, "c": 0.76}, "frequency_below_which_heat_is_carried_in_100_nm_grains_cm-1": {"50%": 77, "90%": 259}, "percent_of_heat_by_the_lowest_three_branches_in_100_nm_grains": 36, "lattice_thermal_diffusivity_mm2_per_s": 1.4, "isochoric_heat_capacity_MJ_per_m3_K": 2.24, "heat_carriers": {"median_free_path_nm": 6.5, "median_speed_km_per_s": 2.3, "median_lifetime_ps": 2.5, "percent_of_heat_capacity_that_carries_half_the_heat": 5.7}, "heat_carriers_along_the_best_direction": {"median_speed_km_per_s": 1.8, "median_lifetime_ps": 1.9, "percent_of_heat_capacity_that_carries_half_the_heat": 3.9}, "heat_carriers_along_the_worst_direction": {"median_speed_km_per_s": 1.4, "median_lifetime_ps": 3.4, "percent_of_heat_capacity_that_carries_half_the_heat": 0.57}, "frequency_below_which_heat_is_carried_cm-1": {"50%": 69, "90%": 245}, "percent_of_heat_by_frequency_cm-1": {"0 to 50": 41, "50 to 100": 22, "100 to 150": 15, "150 to 200": 9, "200 to 250": 4, "250 to 300": 3, "300 to 350": 2, "over 350": 5}, "percent_of_heat_by_branch": {"1": 13, "2": 17, "3": 10, "4": 1, "5": 1, "6": 4, "7 to 60": 53}, "modes_that_carry_the_most_heat": [{"branch": 2, "at": "q = (0, 1/5, 1/3)", "equivalent_wavevectors": 4, "frequency_cm-1": 30, "speed_km_per_s": 2.4, "lifetime_ps": 27, "percent_of_heat": 2.2}, {"branch": 3, "at": "q = (0, 1/5, 0)", "equivalent_wavevectors": 2, "frequency_cm-1": 31, "speed_km_per_s": 3.9, "lifetime_ps": 24, "percent_of_heat": 2.1}, {"branch": 3, "at": "q = (1/9, 0, 0)", "equivalent_wavevectors": 2, "frequency_cm-1": 34, "speed_km_per_s": 3.7, "lifetime_ps": 21, "percent_of_heat": 1.9}, {"branch": 2, "at": "q = (1/9, 0, 1/3)", "equivalent_wavevectors": 4, "frequency_cm-1": 31, "speed_km_per_s": 2.3, "lifetime_ps": 19, "percent_of_heat": 1.5}, {"branch": 1, "at": "q = (0, 1/5, 1/3)", "equivalent_wavevectors": 4, "frequency_cm-1": 26, "speed_km_per_s": 2.5, "lifetime_ps": 11, "percent_of_heat": 0.9}, {"branch": 2, "at": "q = (1/3, 2/5, 1/3)", "equivalent_wavevectors": 8, "frequency_cm-1": 33, "speed_km_per_s": 2.4, "lifetime_ps": 8.6, "percent_of_heat": 0.9}, {"branch": 2, "at": "q = (0, 1/5, 0)", "equivalent_wavevectors": 2, "frequency_cm-1": 22, "speed_km_per_s": 3.0, "lifetime_ps": 15, "percent_of_heat": 0.8}, {"branch": 3, "at": "q = (1/9, 1/5, 0)", "equivalent_wavevectors": 4, "frequency_cm-1": 47, "speed_km_per_s": 3.5, "lifetime_ps": 5.4, "percent_of_heat": 0.8}], "heat_capacity_weighted_anharmonic_linewidth_percent_of_frequency": 3.4, "cubic_forces_at_classical_thermal_displacements_percent_of_harmonic": 23, "four_phonon_percent_of_heat_carrying_phonons_scattering": 14, "tunnelling_percent_of_conductivity": 14}, "structure": {"cell": {"a": 5.021, "b": 9.987, "c": 11.854}, "sites": [["Cs", "8j", 0.2394, 0.1276, 0], ["Li", "4a", 0, 0, 0.25], ["Li", "8g", 0, 0.2404, 0.25], ["Ga", "4b", 0.5, 0, 0.25], ["O", "16k", 0.2329, 0.3822, 0.1765]], "relaxed_in": "r²SCAN", "starting_structure": "a calculated one from the Materials Project"}, "ground_state": {"method": "r²SCAN", "program": "dft", "energy_above_hull_meV_per_atom": 0, "magnetic_order": "none"}, "notes_on_the_results": {"notes": ["The conductivity would be 17% higher without four-phonon scattering, and 5% lower in the relaxation-time approximation.", "Our own correction for the longest sound waves, which phono3py's mesh samples poorly, gives 5% of the conductivity.", "The grains' walls are taken to scatter every phonon. The conductivity in grains includes 0.44 W/(m K) of tunnelling, which was calculated again with the walls' scattering added to the modes' widths. The values by axis within one grain include tunnelling.", "Tunnelling isn't calculated again for the mean values without four-phonon scattering and with one isotope of each element, but is held at 0.44 W/(m K).", "By the fitted force constants, the lowest optical mode at Γ is 49 cm⁻¹, moving the atoms mostly along c, with 97% of its kinetic energy on Cs; and the lowest mode of the waves that double the cell, at q = (1/2, 0, 1/2), is 12 cm⁻¹, with 100% of its kinetic energy on Cs. Under 40 cm⁻¹ the fit can be off by tens of cm⁻¹, and can hide a weak instability. A mode can be low because its atoms are heavy, so these shares needn't show which atom is held most loosely.", "A separate calculation of its harmonic spectrum, by frozen waves, found no imaginary mode at its own wavevectors."]}, "run_times": {"this_property": ["Drawing of randomly displaced supercells: 2 s on 4 vCPUs (AMD EPYC).", "r²SCAN single point, 72 runs: from 9 s (60 atoms, 6 k-points) to 25 s (100 atoms, 4 k-points) on 16 vCPUs, summing to 16 min.", "r²SCAN single point, 2 runs (60 atoms, 3 k-points): 16 s each on 4 vCPUs (AMD EPYC).", "r²SCAN DFPT permittivity and Born charges with their ground state (20 atoms, 45 k-points, further k-points of its own for the field's response): 12 s on 16 vCPUs (AMD EPYC).", "phono3py and FourPhonon, phonon Boltzmann transport with three-phonon scattering and randomly sampled four-phonon processes, after a fit of force constants to given forces (20 atoms, 270 three-phonon q-points): 4.7 min on 16 vCPUs (AMD EPYC).", "Together these used 5.7 vCPU-hours."]}}